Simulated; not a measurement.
{"property": "adsorption energy", "adsorbate": "O", "adsorbate_name": "oxygen atom", "adsorbate_formula": "O", "surface": "bare monoclinic ZrO₂(-111)", "series": ["Adsorption of single atoms on bare monoclinic ZrO₂(-111), changing the element", "Adsorption of OHx on bare monoclinic ZrO₂(-111), changing the number of H", "Adsorption of O on bare oxides, changing the oxide", "Adsorption of O on monoclinic ZrO₂(-111), changing how the surface is ended"], "definition": "The energy of the slab with one adsorbate, less those of the relaxed clean slab and the free adsorbate, so that a negative one means binding. It has no zero-point, thermal or spin–orbit term.", "method": "Plane-wave PAW DFT, with a dipole correction and Gaussian smearing of 0.01 eV, extrapolated to none. r²SCAN+rVV10 relaxed the slabs at a cutoff of 570 eV with the Γ point. rev-vdW-DF2, RPBE-D3, HSE06-D3 and ωB97M-V are self-consistent single points on those structures, at 510 eV (570 for ωB97M-V). D3 is the dftd3 library's, with zero damping for RPBE and Becke–Johnson damping for HSE06. The free adsorbate is in a box, at Γ. The DFT code's cutoffs are the middle of a smooth edge, and its single points have its search for lower electronic states. The slab's runs have no spin, and that with the adsorbate was tested for a magnetic state.", "slab": "The slab was cut from the bulk crystal, with 3 trilayers, of which the lowest is held. Its back is bare and relaxed. Its cell has 72 O and 36 Zr, and one adsorbate on one side, which is 0.75 per nm².", "search": "The learned potential PET-MAD with D3 proposed poses from 64 starts and 8 further moves. DFT took a few steps in 20 trials, starting with 0 or 2 unpaired electrons, and went on to relax 3. The search didn't look for reactions with the surface or for sites beneath it, which may lie lower. Starts were put in contact, so a barrier may lie between the gas and a structure here.", "known_errors": "Against 25 measured energies of small molecules on bare MgO, TiO₂ and ZnO, r²SCAN+rVV10 passed our check. It missed them by 0.12 eV on average (20% of their mean), always binding too strongly, and changes between like cases by 0.08 eV (23%). The other methods' errors in the energies were 9% in rev-vdW-DF2, 17% in RPBE-D3, 24% in HSE06-D3 and 19% in ωB97M-V. None of those adsorbates was a radical or a reactive fragment, so this case counts as unchecked. In 76 adsorptions of molecules on silicon and, less often, its oxide and nitride, mostly weak ones, the mean differences from our values corrected to CCSD(T) were 8% (0.05 eV) for r²SCAN+rVV10, 10% for rev-vdW-DF2, 12% for ωB97M-V, 15% for RPBE-D3 and 17% for HSE06-D3. In 70 random cases, two searches that were at least as thorough as this one differed by over 0.05 eV in five (by up to 1.2 eV, or about 50%), and in a sixth only one of them found a minimum with the molecule whole. So a lower structure is missed in a few per cent or more. In 25 cases, 1.3 to 2 times the area moved the energy by 0.02 eV on average (1%), and 0.19 at most. In 27 cases on nine crystalline faces, a slab half as thick again moved it by 0.01 eV on average (1%) and 0.08 at most, but on rutile TiO₂(110) the thickness moved it by up to 0.3 eV (12%).", "adsorption_energy_eV": {"r²SCAN+rVV10": -2.77, "rev-vdW-DF2": -3.03, "RPBE-D3": -2.57, "HSE06-D3": -2.59, "ωB97M-V": -2.64}, "the_same_from_half_of_O2_eV": {"r²SCAN+rVV10": 0.07, "rev-vdW-DF2": 0.05, "RPBE-D3": 0.33, "HSE06-D3": 0.13, "ωB97M-V": 0.03}, "in_r²SCAN+rVV10": {"geometry": {"about": "A bond here is a distance within 0.4 Å of the sum of two covalent radii, or 0.3 Å with H.", "binding": "It is bonded to 1 O and 2 Zr of the surface.", "bonds_to_the_surface": {"adsorbate O to surface Zr (which had bonds to 6 O)": {"ang": [2.21, 2.29], "bond_index_ICOBI": [0.43, 0.35]}, "adsorbate O to surface O (which had bonds to 3 Zr)": {"ang": [1.48], "bond_index_ICOBI": [0.94]}}, "height_of_its_lowest_O_over_the_outermost_O_ang": 0.27, "largest_move_in_the_slab_but_for_H_ang": {"O": 0.22}, "shortest_distance_to_its_periodic_images_ang": 11.97}, "parts_of_the_energy_eV": {"straining_the_slab": 0.52, "joining_the_two_in_those_shapes": -3.28}, "rVV10's_term_within_the_whole_eV": -0.1, "bader_charges_e": {"net_on_the_adsorbate's_atoms": -0.63, "at_its_closest_bonds_before_and_after": {"surface Zr (which had bonds to 6 O)": [2.65, 2.66], "surface O (which had bonds to 3 Zr)": [-1.36, -0.79]}}, "shift_of_the_vacuum_level_on_adsorption_eV": 0.07, "moments_muB": {"free_adsorbate": 2.0, "clean_slab": 0.0, "slab_with_the_adsorbate": 0.0, "of_which_on_the_adsorbate_by_hirshfeld": 0.0}, "vibrations": {"about": "Harmonic and unscaled. The slab is fixed but for atoms bonded to the adsorbate (unless 6.5 or more times as heavy as their partner), so some modes are partly the slab's. The zero-point change is with all of it fixed. The adsorbed list has only modes with over 12% of their kinetic energy on the adsorbate. Modes against the surface are rough, and those under 100 cm⁻¹ aren't listed.", "adsorbed_per_cm": [915], "change_of_zero_point_energy_on_adsorption_eV": 0.08}, "other_relaxed_structures": [{"binding": "It is bonded to 1 O and 2 Zr of the surface.", "closest_bonds": ["adsorbate O to surface Zr (which had bonds to 6 O), 2.17 Å", "adsorbate O to surface Zr (which had bonds to 7 O), 2.29 Å"], "energy_from_the_same_zero_eV": -2.59}], "structure": {"about": "In Å, from the slab's nearest atom, with z along the outward normal.", "cell_ang": [[11.97, 0.0, 0.0], [-4.981, 11.115, 0.0], [0.0, 0.0, 26.0]], "adsorbate": ["O -0.66 0.97 0.90"], "nearest_atoms_of_the_slab": ["O 0.00 0.00 0.00", "Zr -2.07 0.52 -0.75", "Zr 1.02 2.03 -0.22", "O -0.82 2.05 -1.55", "O -0.11 3.92 0.16", "O -3.22 2.29 -0.59", "O 2.57 1.12 0.64", "O -1.59 -1.53 -1.28", "Zr 0.48 -2.15 -0.56", "O -3.98 -0.04 -0.31", "Zr -1.97 3.95 -0.83", "O 1.96 1.19 -1.85"]}}, "orbital_levels_from_the_vacuum_eV": {"about": "A thin slab's edges differ from a thick crystal's, and may be those of either face. An empty level within 1.2 eV of the vacuum is left out.", "r²SCAN+rVV10": {"clean_slab_over_the_whole_zone": {"highest_filled": -6.85, "lowest_empty": -2.74}, "free_adsorbate": {"highest_filled": -7.89, "lowest_empty": -5.43}, "with_the_adsorbate_on_the_mesh": {"highest_filled": -6.95, "lowest_empty": -2.8, "shares_of_those_on_the_adsorbate": [0.0, 0.04]}}, "HSE06": {"clean_slab_over_the_whole_zone": {"highest_filled": -7.54, "lowest_empty": -2.34}, "free_adsorbate": {"highest_filled": -9.06, "lowest_empty": -4.72}, "with_the_adsorbate_on_the_mesh": {"highest_filled": -7.65, "lowest_empty": -2.4, "shares_of_those_on_the_adsorbate": [0.0, 0.0]}}}, "runs_below": "They are those on the slab with its adsorbate, and any that ran out of memory. The references' had like inputs, and are left out with their warnings. The first steps were stopped after six on purpose, which the DFT code can call a failure.", "run_times": ["search for poses with the learned potential PET-MAD-S 1.6.0 and D3 (109 atoms): 647 s on 16 vCPUs (AMD EPYC).", "r²SCAN+rVV10 first steps from several poses in the DFT code, 5 runs (109 atoms): 422 to 640 s each on 8 vCPUs (AMD EPYC).", "r²SCAN+rVV10 relaxation (109 atoms): 150 s on 8 vCPUs (AMD EPYC).", "r²SCAN+rVV10 forces at displaced structures, for vibrations, in the DFT code (109 atoms): 652 s on 8 vCPUs (AMD EPYC).", "r²SCAN+rVV10 single point, 2 runs (109 atoms): 172 to 274 s each on 8 vCPUs (AMD EPYC).", "rev-vdW-DF2 and RPBE single points (109 atoms): 47 s on 8 vCPUs (AMD EPYC).", "HSE06 single point (109 atoms): 12 s on one H200.", "ωB97M-V single point (109 atoms): 26 s on one H200."]}